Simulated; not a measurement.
{"formula": "BaAg2SiSe2S2", "space_group": "C2", "property": "Raman spectrum", "method": {"name": "harmonic modes at Γ, from force constants by displacements in r²SCAN+rVV10, and Born charges and Raman tensors by perturbation theory in r²SCAN, with Placzek's formula for a powder's areas at 532 nm and 300 K, off resonance", "program": "The DFT code, with our own scripts for the modes, their symmetries and their areas", "known_error": "In our tests on 40 insulators, half of 110 measured Raman lines were met within 1.4%, and nine in ten within 7%; the line of largest area was the one that is measured strongest in 8 of 10 crystals (whose spectra we took from memory), and no efficiency was set against a measured one."}, "notes": ["Strongest means of largest area. Widths aren't calculated, and a narrow line may stand taller.", "Only a few kinds of bond are examined in naming a mode's motion, so it may also stretch others.", "Stability away from Γ wasn't calculated.", "The remaining notes are on the crystal's structure and ground state.", "r²SCAN+rVV10 puts Cu's and Ag's filled d levels too high, so such a compound's gap is typically 0.6 to 1.1 eV too narrow, and can close."], "caution": "Some of these results are doubtful; see the notes after them.", "structure": {"cell": {"a": 10.534, "b": 6.846, "c": 7.009, "beta": 130.06}, "sites": [["Ag", "4c", 0.197, 0, 0.6848], ["Ba", "2a", 0, 0.0231, 0], ["Si", "2b", 0, 0.4932, 0.5], ["Se", "4c", 0.1475, 0.6894, 0.8432], ["S", "4c", 0.1583, 0.3188, 0.48]], "relaxed_in": "r²SCAN+rVV10", "starting_structure": "a calculated one from the Open Quantum Materials Database"}, "values": {"lines_allowed_by_symmetry": 21, "strongest_line_cm-1": 304, "strongest_line_percent_of_area": 37, "strongest_line_efficiency_1e-9_per_cm_per_sr": 1000, "total_efficiency_1e-9_per_cm_per_sr": 2800, "lines": [{"frequency_cm-1": 36, "symmetry": "A", "area_percent_of_strongest": null, "kinetic_energy_and_motion": "Ag 94%"}, {"frequency_cm-1": 44, "symmetry": "A", "area_percent_of_strongest": null, "kinetic_energy_and_motion": "Ba 40%, Ag 35%, Se 19%"}, {"frequency_cm-1": 48, "symmetry": "B", "area_percent_of_strongest": null, "kinetic_energy_and_motion": "Ag 51%, Ba 24%, Se 23%"}, {"frequency_cm-1": 53, "symmetry": "B", "area_percent_of_strongest": 8, "kinetic_energy_and_motion": "Ag 54%, Ba 26%"}, {"frequency_cm-1": 60, "symmetry": "A", "area_percent_of_strongest": 66, "kinetic_energy_and_motion": "Ag 81%"}, {"frequency_cm-1": 77, "symmetry": "B", "area_percent_of_strongest": 5, "kinetic_energy_and_motion": "Ag 54%, Se 24%, Ba 16%"}, {"frequency_cm-1": 100, "symmetry": "B", "area_percent_of_strongest": 2, "kinetic_energy_and_motion": "Se 31%, Ba 29%, Ag 29%"}, {"frequency_cm-1": 122, "symmetry": "A", "area_percent_of_strongest": 1, "kinetic_energy_and_motion": "Se 63%, Ba 29%"}, {"frequency_cm-1": 122, "symmetry": "B", "area_percent_of_strongest": 1, "kinetic_energy_and_motion": "Ba 47%, Se 22%, S 16%"}, {"frequency_cm-1": 140, "symmetry": "B", "area_percent_of_strongest": 1, "kinetic_energy_and_motion": "S 44%, Se 29%"}, {"frequency_cm-1": 151, "symmetry": "A", "area_percent_of_strongest": 8, "kinetic_energy_and_motion": "Se 41%, S 34%, Ag 17%"}, {"frequency_cm-1": 166, "symmetry": "B", "area_percent_of_strongest": 10, "kinetic_energy_and_motion": "Se 60%, S 27%"}, {"frequency_cm-1": 166, "symmetry": "A", "area_percent_of_strongest": 25, "kinetic_energy_and_motion": "Se 75%, S 17%"}, {"frequency_cm-1": 170, "symmetry": "A", "area_percent_of_strongest": 7, "kinetic_energy_and_motion": "S 49%, Ag 25%, Se 24%"}, {"frequency_cm-1": 209, "symmetry": "B", "area_percent_of_strongest": 7, "kinetic_energy_and_motion": "S 55%, Se 33%"}, {"frequency_cm-1": 257, "symmetry": "A", "area_percent_of_strongest": 18, "kinetic_energy_and_motion": "S 83%"}, {"frequency_cm-1": 266, "symmetry": "B", "area_percent_of_strongest": 5, "kinetic_energy_and_motion": "S 77%"}, {"frequency_cm-1": 304, "symmetry": "A", "area_percent_of_strongest": 100, "kinetic_energy_and_motion": "S 49%, Se 28%, Si 23%"}, {"frequency_cm-1": 408, "symmetry": "B", "area_percent_of_strongest": "<1", "kinetic_energy_and_motion": "Si 84%, Se 16%"}, {"frequency_cm-1": 474, "symmetry": "A", "area_percent_of_strongest": 4, "kinetic_energy_and_motion": "Si 56%, S 42%; stretches Si–S"}, {"frequency_cm-1": 510, "symmetry": "B", "area_percent_of_strongest": 2, "kinetic_energy_and_motion": "Si 62%, S 38%; stretches Si–S"}], "optical_modes_by_where_symmetry_allows_them": {"Raman and infrared": "10A + 11B"}, "mean_electronic_permittivity": 6.18}, "ground_state": {"method": "r²SCAN+rVV10", "program": "dft", "energy_above_hull_meV_per_atom": 12, "magnetic_order": "none"}, "notes_on_the_results": {"notes": ["Its lines under 50 cm⁻¹ aren't counted among the strongest, in the shares or in the efficiencies. They lie close to the laser's own line, and their areas go nearly as the inverse square of an unsure frequency. As calculated, and in percent of the strongest line above 50 cm⁻¹, those areas are 102 at 36, 8 at 44 and 10 at 48 cm⁻¹.", "The line at 60 cm⁻¹ is 66% as strong as the strongest, so the calculation's error could make them change places.", "In the vibration at 304 cm⁻¹, with the largest move of an atom taken as 0.1 Å, the first-order changes of length include +0.04 Å for Si–S (2.13 Å long), +0.10 Å for Si–Se (2.28 Å long), −0.06 to −0.01 Å for Ag–S (2.50 to 2.73 Å long, and changing most at 2.73), −0.04 to −0.01 Å for Ba–S (3.31 to 3.36 Å long, and changing most at 3.31) and −0.03 to 0.00 Å for Ba–Se (3.32 Å long).", "With a least direct gap of only 1.30 eV in r²SCAN+rVV10, the Raman strengths are rough, and in our test a gap of 1.2 eV gave ZnO the wrong strongest line. They grow fast as a gap narrows, so any error in the gap shows in them, and a laser of 2.33 eV that is near the real gap, or above it, gives other strengths, by resonance.", "Polar modes are given at their transverse frequencies, with only the Raman area that is scattered within about 15 cm⁻¹ of those. Their longitudinal and oblique waves scatter at other frequencies, up to 534 cm⁻¹, and are left out of the lines, the total and the shares."]}, "run_times": {"this_property": ["r²SCAN+rVV10 finite-difference Γ-point phonons with their ground state (8 atoms, 5×5×5 k-mesh): 2.2 min on 16 vCPUs (Intel Xeon).", "r²SCAN DFPT permittivity and Born charges with their ground state (8 atoms, 5×5×5 k-mesh, further k-points of its own for the field's response): 79 s on 16 vCPUs (Intel Xeon).", "r²SCAN DFPT Raman tensors and χ⁽²⁾ with their ground state (8 atoms, 4×4×4 k-mesh, 294-point k-mesh for the density and further k-points of its own for the field's response): 5.6 min on 16 vCPUs (Intel Xeon).", "Together these used 2.4 vCPU-hours."]}}